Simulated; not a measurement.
{"formula": "Cd2PtPuO6", "space_group": "C2/m", "property": "plasma frequency and Fermi velocity", "method": {"name": "r²SCAN+U (U = 1 eV on Pu)", "program": "The DFT code and BoltzTraP2 26.3.1", "known_error": "In our tests on 28 metals, its plasma frequencies missed the measured ones by 13% in the median and were mostly too high, most of all in the magnets Fe and FeSn, at 1.7 and 2.6 times the measured."}, "notes": ["BoltzTraP2 interpolated the bands from 1036 irreducible k-points. The sums over the Fermi surface are at 300 K, without spin–orbit coupling. The plasma frequency is Drude's, unscreened. All electrons are taken to have one mean free path λ, which isn't calculated. Correlations that make electrons heavier are left out.", "In reality an actinide's 5f bands are much changed by spin–orbit coupling and by correlation, which are left out, so these figures are only a rough guide wherever those bands reach the Fermi level.", "These figures depend on the U, and this method can leave a real Mott insulator metallic.", "These are the figures of the magnetic order that is given, and can change much with that order.", "The remaining notes are on the crystal's structure and ground state.", "The magnetic orders were compared without spin–orbit coupling, which is strong on Pt, and can change which is lowest.", "r²SCAN+U can choose the wrong magnetic order, or give one to a crystal that really has none."], "caution": "Some of these results are doubtful; see the notes after them.", "values": {"plasma_frequency_eV": 1.24, "rms_fermi_velocity_1e5_m_per_s": 2.04, "resistivity_times_mean_free_path_1e-16_ohm_m2": 69.1, "lowest_plasma_frequency_eV": 0.33, "highest_plasma_frequency_eV": 1.55, "resistivity_times_mean_free_path_along_best_axis_1e-16_ohm_m2": 41.1, "resistivity_times_mean_free_path_along_worst_axis_1e-16_ohm_m2": 934, "spin_polarisation_of_current_percent": 100}, "structure": {"cell": {"a": 11.283, "b": 5.639, "c": 5.157, "beta": 118.64}, "sites": [["Cd", "4i", 0.2487, 0, 0.6844], ["Pt", "2a", 0, 0, 0], ["Pu", "2d", 0, 0.5, 0.5], ["O", "4i", 0.329, 0, 0.1604], ["O", "8j", 0.0942, 0.2327, 0.32]], "relaxed_in": "r²SCAN+U (U = 1 eV on Pu)", "starting_structure": "a calculated one from the Alexandria database"}, "ground_state": {"method": "r²SCAN+U", "program": "dft", "energy_above_hull_meV_per_atom": 186, "magnetic_order": "ferrimagnetic", "kind_of_order_is_decided_in_this_method": false}, "notes_on_the_results": {"notes": ["The plasma frequency is 1.55 eV along b, 1.45 along c and 0.33 normal to the bc plane, with a root mean square of 1.24.", "The resistivity times λ is 41.1 × 10⁻¹⁶ Ω m² along b, 55.3 along c and 934 normal to the bc plane, with a harmonic mean of 69.1.", "The mean plasma frequency is 1.24 eV for the majority spin and 0.00 eV for the minority spin, which add in squares. In these sums the two spins have 0.20 and 0.00 states per eV and atom. With one relaxation time, the current's spin polarisation is 100%, in favour of the majority spin.", "In this method it has few carriers, whose number rests on a slight overlap of the bands, so these figures are only rough.", "The remaining notes are on the crystal's structure and ground state.", "The ground state's moments on plutonium are the spins alone, without the orbital moments that spin–orbit coupling brings. The real moments on plutonium, and their order, may be quite different, or they may vanish.", "The magnetic order is undecided, since the lowest states are too close to rank with confidence.", "The crystal comes out as a metal with its U, which suits insulators: a U favours moments, and an order of charges or orbitals that would open a gap can be missed.", "Spin–orbit coupling takes the ground state's density of states at the Fermi level from 0.23 to 0.31 per eV per atom."]}, "run_times": {"this_property": ["r²SCAN+U single point with band energies, 6 runs (10 atoms, 768 k-points, spin-polarised): from 57 s (bands at 137 k-points) to 89 s (bands at 320 k-points) on 16 vCPUs (Intel Xeon), summing to 7.4 min.", "BoltzTraP2, band interpolation and Boltzmann transport, 3 runs (10 atoms, 5 bands): from 4 s (137 irreducible k-points) to 6 s (1,036 irreducible k-points) on 4 vCPUs (Intel Xeon), summing to 14 s.", "Together these used 2.0 vCPU-hours."]}}